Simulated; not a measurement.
{"formula": "Co2MnS4", "space_group": "Fd-3m", "property": "relaxed structure and formation energy", "method": {"name": "r²SCAN", "program": "dft", "known_error": "On compounds other than oxides and halides in our tests, it missed measured formation enthalpies by 0.06 eV per atom and volumes by 1.6% on average. Its competing phases and elements may have used any of our builds. Put on one zero, their energies agreed within 0.13 meV per atom in nine of ten, but about one magnetic run in fifty ended in another state."}, "notes": ["A learned potential took the relaxation's first steps, and DFT finished it. No distortion of lower symmetry was looked for, except any that an order of spins or orbitals brings, so the crystal may be unstable against one.", "The hull is built from a list of measured and predicted phases of these elements, in the same method. Most of those were relaxed by a learned potential and then loosely by DFT, which in a few left the potential's cell as it was.", "In our tests the cohesive energies of 22 transition metals missed by 0.4 eV per atom on average, and a compound carries its elements' errors in proportion.", "Our list of phases has no other structure of this formula, so none was compared.", "r²SCAN can choose the wrong magnetic order, or give one to a crystal that really has none."], "caution": "Some of these results are doubtful; see the notes after them.", "structure": {"origin_choice": 2, "cell": {"a": 9.64}, "sites": [["Co", "16c", 0, 0, 0], ["Mn", "8b", 0.375, 0.375, 0.375], ["S", "32e", 0.2347, 0.2347, 0.2347]], "relaxed_in": "r²SCAN", "before_relaxation": {"source": "a guess, made by putting other elements into another crystal's structure, and relaxing or resizing it with learned potentials", "space_group": "Fd-3m", "origin_choice": 2, "cell": {"a": 9.672}, "sites": [["Co", "16c", 0, 0, 0], ["Mn", "8b", 0.375, 0.375, 0.375], ["S", "32e", 0.2342, 0.2342, 0.2342]]}}, "values": {"formation_energy_eV_per_atom": -0.678, "energy_above_hull_meV_per_atom": 11, "cohesive_energy_eV_per_atom": 4.18, "band_gap_eV": 1.0, "gap_is_direct": true, "least_direct_gap_eV": 1.0, "density_g_per_cm3": 4.46, "volume_Å3_per_atom": 16.0, "magnetic_order": "antiferromagnetic", "kind_of_order_is_decided_in_this_method": true, "net_moment_μB_per_formula_unit": 0.0, "dimensions_of_bonding": 3, "is_polar": false, "nearest_neighbours_Å": {"Co–S": 2.27, "Mn–S": 2.34}, "neighbours": {"Co": "6 S at 2.27 Å [CoS₆ octahedron, angles 82 to 98°]", "Mn": "4 S at 2.34 Å [MnS₄ tetrahedron]", "S": "3 Co at 2.27 Å and 1 Mn at 2.34 Å"}, "shortest_distances_of_other_pairs_Å": {"Co–Co": 3.41, "Co–Mn": 4.0}, "lowest_mixture_of_other_formulas": [{"formula": "Co3S4", "space_group": "Fd-3m", "share_of_atoms": 0.5, "formation_energy_eV_per_atom": -0.541, "structure_is_from": "the Materials Project"}, {"formula": "MnS", "space_group": "F-43m", "share_of_atoms": 0.286, "formation_energy_eV_per_atom": -1.12, "structure_is_from": "the Materials Project"}, {"formula": "CoS2", "space_group": "Pa-3", "share_of_atoms": 0.214, "formation_energy_eV_per_atom": -0.46, "structure_is_from": "the Materials Project"}], "energy_above_that_mixture_meV_per_atom": 11}, "notes_on_the_results": {"notes": ["Through its 6 S, Co shares edges with 6 Co, and corners with 6 Mn. Through its 4 S, Mn shares corners with 12 Co.", "The formation energy is relative to ferromagnetic fcc Co (lower in r²SCAN than its usual form), antiferromagnetic δ-Mn (lower in r²SCAN than its usual form) and orthorhombic S₈.", "The MnS in the mixture lies 45 meV per atom below its usual form, which is in space group Fm-3m (COD 9008675).", "The relaxed crystal is itself among the listed phases, one built by analogy with a form of NiCo₂S₄.", "The band gap is direct, at a point near k = (1, 0.11, 0). The valence bands are as high at W, to within 0.01 eV. Here k is in the reciprocal axes of the conventional cell.", "Without a U, the gap in r²SCAN of a compound with moments on an open d shell can be several times too narrow."]}, "run_times": {"relaxation_and_ground_state": ["The learned potential PET-OMat, first guess at the structure, which DFT may not use (14 atoms): 7 s on 4 vCPUs (Intel Xeon).", "r²SCAN single point, 10 runs (14 atoms, spin-polarised): from 8 s (5×5×5 k-mesh, light settings) to 21 s (6×6×6 k-mesh, light settings) on 4 vCPUs (AMD EPYC), summing to 2.1 min.", "r²SCAN single point, 5 runs (spin-polarised, light settings): from 9 s (28 atoms, 64 k-points) to 21 s (14 atoms, 6×6×6 k-mesh) on 16 vCPUs (AMD EPYC), summing to 65 s.", "r²SCAN relaxation (14 atoms, 5×5×5 k-mesh, spin-polarised, 5 steps): 10 s on 16 vCPUs (AMD EPYC).", "r²SCAN relaxation (14 atoms, 4×4×4 k-mesh, spin-polarised, 5 steps): 17 s on 4 vCPUs (AMD EPYC).", "r²SCAN single point with band energies (14 atoms, 6×6×6 k-mesh, bands at 21 k-points, spin-polarised): 12 s on 16 vCPUs (AMD EPYC).", "r²SCAN single point with band energies, 2 runs (14 atoms, 6×6×6 k-mesh, spin-polarised): 26 s (bands at 16 k-points) and 26 s (bands at 15 k-points) on 4 vCPUs (AMD EPYC).", "Together these used 37 vCPU-minutes."]}}